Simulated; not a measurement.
{"formula": "In3AlAs4", "space_group": "P-43m", "property": "Pockels effect", "method": {"name": "r²SCAN perturbation theory for χ⁽²⁾, the Raman tensors and the Born charges, and r²SCAN+rVV10 finite displacements for the vibrations at Γ, in a clamped cell at 0 K and at low optical frequency", "program": "The DFT code, with our own scripts for combining those by Veithen, Gonze and Ghosez's formula", "known_error": "In our tests on three crystals whose gaps in r²SCAN are under 1.5 eV, CdSe's r was 0.9 times the measured one, GaAs's 1.4 times, and CuCl's had the wrong sign."}, "notes": ["r is in Voigt's notation, with x, y and z along a, b and c. Symmetry gives the entries that aren't listed, and all change sign in the inverted crystal.", "Each largest value is over all polarisations of the light and directions of the field. The field's sense, which isn't given, is the one that makes r positive, and its parts' signs follow that.", "A field E changes the refractive index n by −n³rE/2.", "A direction in square brackets is a lattice vector's."], "caution": "The crystal's structure or ground state is in some doubt; see the notes after the results.", "structure": {"cell": {"a": 5.972}, "sites": [["In", "3c", 0, 0.5, 0.5], ["Al", "1a", 0, 0, 0], ["As", "4e", 0.2391, 0.2391, 0.2391]], "relaxed_in": "r²SCAN+rVV10", "starting_structure": "an ordered model of a disordered alloy, made by putting other elements into a structure from the Materials Project or the Crystallography Open Database and relaxing it with the learned potential PET-OMat"}, "values": {"largest_r_pm_per_V": 2.75, "largest_n3r_pm_per_V": 99.8, "largest_n3r_over_the_permittivity_along_the_field_pm_per_V": 7.34, "of_the_largest_r": {"light_polarised": "along [111]", "field": "along [111]", "electrons_part_pm_per_V": 3.85, "ions_part_pm_per_V": -1.1, "clamped_permittivity_along_the_field": 13.6, "vibrations_that_give_most": [{"frequency_cm-1": 215, "part_pm_per_V": -1.01, "kinetic_energy": "66% on As and 34% on In"}, {"frequency_cm-1": 72, "part_pm_per_V": 0.31, "kinetic_energy": "47% on In, 42% on As and 11% on Al"}, {"frequency_cm-1": 334, "part_pm_per_V": -0.29, "kinetic_energy": "81% on Al and 18% on As"}]}, "r_pm_per_V": {"r41": -2.38}, "electrons_parts_pm_per_V": {"r41": -3.34}, "ions_parts_pm_per_V": {"r41": 0.95}, "refractive_index": 3.31}, "ground_state": {"method": "r²SCAN+rVV10", "program": "dft", "energy_above_hull_meV_per_atom": 8, "magnetic_order": "none"}, "notes_on_the_results": {"notes": ["The electrons' response keeps r²SCAN's own gap, which is about 0.8 eV on its k-mesh, though a mesh can miss the band edges. The cell is clamped, as above its acoustic resonances, so the part that a piezoelectric strain adds is left out.", "The product n³r is largest for about the same light and field as r.", "The ratio of n³r to the clamped permittivity along the field is largest for about the same light and field as r.", "The remaining notes are on the crystal's structure and ground state.", "At its size, the gap in r²SCAN+rVV10 is typically 20 to 40% too narrow, by our tests, and can be under half the real one."]}, "run_times": {"this_property": ["r²SCAN DFPT Raman tensors and χ⁽²⁾ with their ground state (8 atoms, 4×4×4 k-mesh, 9×9×9 k-mesh for the density and further k-points of its own for the field's response): 2.9 min on 16 vCPUs (AMD EPYC).", "r²SCAN+rVV10 finite-difference Γ-point phonons with their ground state (8 atoms, 256 k-points): 40 s on 16 vCPUs (AMD EPYC).", "r²SCAN DFPT permittivity and Born charges with their ground state (8 atoms, 256 k-points, 256-point k-mesh for the density and further k-points of its own for the field's response): 22 s on 16 vCPUs (AMD EPYC).", "Together these used 63 vCPU-minutes."]}}